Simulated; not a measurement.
{"formula": "VPd4Au", "space_group": "Pmmm", "property": "electric field gradients and quadrupole couplings", "method": {"name": "r²SCAN", "program": "our DFT code", "known_error": "These runs use our DFT code's usual PAW data, as the ground state did."}, "notes": ["The gradients are for atoms at rest. Vzz is the tensor's principal value of largest size. A coupling is the size of eQVzz/h, for the isotope's tabulated quadrupole moment Q (Stone, IAEA, INDC(NDS)-0833, 2021). A site's number counts its element's sites in the structure's order.", "Spin–orbit coupling is left out, which can move the gradients at and beside Au. In our tests it moved some heavy elements' by next to nothing, and Bi's in Bi₂Se₃ by over half.", "The gradients are those of the magnetic state, whose order, uneven filling of the orbitals or slight distortion can give a site a gradient or an asymmetry that the structure's symmetry forbids. Where it makes a site's atoms differ, the largest is given. An NQR line leaves out the hyperfine field of that order, which would split it.", "The remaining notes are on the crystal's structure and ground state.", "r²SCAN can give a metal moments that are too large, or that the real one lacks, and can choose the wrong order."], "caution": "Some of these results are doubtful; see the notes after them.", "structure": {"cell": {"a": 2.788, "b": 3.911, "c": 8.299}, "sites": [["V", "1a", 0, 0, 0], ["Pd", "2q", 0, 0, 0.3215], ["Pd", "2t", 0.5, 0.5, 0.1584], ["Au", "1h", 0.5, 0.5, 0.5]], "relaxed_in": "r²SCAN", "starting_structure": "a calculated one from the Alexandria database"}, "values": {"sites": {"V": {"Vzz_1e21_V_per_m2": 3.38, "asymmetry": 0.03, "isotope": "51V", "quadrupole_coupling_size_MHz": 4.25, "highest_NQR_line_MHz": 0.911}, "Pd1": {"Vzz_1e21_V_per_m2": 6.7, "asymmetry": 0.06, "isotope": "105Pd", "quadrupole_coupling_size_MHz": 107, "highest_NQR_line_MHz": 32.0}, "Pd2": {"Vzz_1e21_V_per_m2": 4.57, "asymmetry": 0.58, "isotope": "105Pd", "quadrupole_coupling_size_MHz": 72.9, "highest_NQR_line_MHz": 20.7}, "Au": {"Vzz_1e21_V_per_m2": -2.07, "asymmetry": 0.62, "Vzz_axis": "along a (towards a neighbouring Au)", "isotope": "197Au", "quadrupole_coupling_size_MHz": 27.4, "highest_NQR_line_MHz": 14.6}}}, "ground_state": {"method": "r²SCAN", "program": "our DFT code", "energy_above_hull_meV_per_atom": 15, "magnetic_order": "antiferromagnetic"}, "notes_on_the_results": {"notes": ["At Au, a coarser mesh of k-points changes the gradient by 14%.", "By Löwdin's projections in our DFT code, Au's d orbitals hold 9.71 electrons, and dxy + dx²−y² − (dxz + dyz)/2 − dz² is −0.01, with z along the axis of Vzz. These counts move charge from anions to cations, so they compare only between sites with like neighbours, and to about 0.03 electron. A positive imbalance makes Vzz more positive, but uneven p orbitals, which aren't counted, often outweigh it.", "The gradient at Pd1 and Pd2 is what is left of large parts that cancel. In our repeats of gradients over 0.3 × 10²¹ V/m² that passed our other checks, our DFT code's and VASP's sizes differed by over a quarter at 3 of 36 sites of Pd.", "The gradient at Au is less sure than the known error says. Those of linear gold(I) were 11 to 38% too small, and those of square-planar gold(III) up to 1.9 mm/s off, most of all where the measured one is near zero.", "At V, Pd1 and Pd2, a coarser mesh of k-points may change the gradient by up to a quarter, or by 0.04 × 10²¹ V/m² where it is small."]}, "run_times": {"this_property": ["Our DFT code, r²SCAN single point with electric field gradients (12 atoms, 1,080 k-points, spin-polarised): 80 s on 16 vCPUs (Intel Xeon).", "Our DFT code, r²SCAN single point with electric field gradients on a coarser k-mesh as a check (12 atoms, 500 k-points, spin-polarised): 1.7 min on 16 vCPUs (Intel Xeon).", "Our DFT code, r²SCAN single point (12 atoms, 768 k-points, spin-polarised): 52 s on 16 vCPUs (AMD EPYC).", "Together these used 63 vCPU-minutes."]}}